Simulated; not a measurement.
{"formula": "UAl3", "space_group": "Pm-3m", "property": "relaxed structure and ground state", "method": {"name": "optB86b-vdW", "program": "VASP 6.6.1", "in_general": "The crystal is relaxed with density functional theory in VASP, a plane-wave PAW code, using optB86b-vdW, a nonlocal van der Waals functional, with spin. DFT starts from a learned potential's guess (PET-MAD or PET-OMat) where that lies near the starting structure, and from the starting structure too where the guess goes far. A few collinear magnetic orders are tried wherever a moment survives, and the relaxation keeps the starting symmetry unless such an order lowers it. All this is at 0 K, for perfectly ordered crystals, without zero-point energy, spin–orbit coupling or a Hubbard U. VASP gives the energies, forces and stresses, and our own optimiser moves the atoms and the cell, with the stress corrected for the finite cutoff.", "caveats": ["The moments on uranium are the spins alone, without the orbital moment, which opposes the spin and is usually as large or larger. The real moments on uranium, and their order, may be quite different, and in many such metals they vanish.", "Spin–orbit coupling, which is left out, splits the 5f bands of uranium, and DFT can miss strong correlation in them, so the real states at the Fermi level may be quite different.", "A partly filled f shell can have several states, which VASP didn't search, so this one may not be the lowest. We haven't tested this functional against measurements on such crystals."]}, "notes": ["The moments on uranium are the spins alone, without the orbital moment, which opposes the spin and is usually as large or larger. The real moments on uranium, and their order, may be quite different, and in many such metals they vanish.", "Uranium has no stable isotope, so this crystal is radioactive.", "A partly filled f shell can have several states, which VASP didn't search, so this one may not be the lowest. We haven't tested this functional against measurements on such crystals."], "caution": "Some of these results are doubtful; see the notes after them.", "structure": {"cell": {"a": 4.26}, "sites": [["U", "1a", 0, 0, 0], ["Al", "3c", 0, 0.5, 0.5]], "relaxed_in": "optB86b-vdW", "starting_structure": "a calculated one from the Materials Project", "before_relaxation": {"space_group": "Pm-3m", "cell": {"a": 4.28}, "sites": [["U", "1a", 0, 0, 0], ["Al", "3c", 0, 0.5, 0.5]]}}, "values": {"volume_Å3_per_atom": 19.33, "density_g_per_cm3": 6.85, "formation_energy_eV_per_atom": -0.128, "band_gap_eV": 0.0, "magnetic_order": "antiferromagnetic", "net_spin_moment_μB_per_formula_unit": 0.0, "largest_atomic_spin_moment_μB": 2.04}, "notes_on_the_results": {"notes": ["Relaxed UAl₃: space group Pm-3m, 4 atoms in the primitive cell, 19.33 Å³ per atom, 6.85 g/cm³", "Neighbours: U has 12 Al at 3.01 Å [cuboctahedron]. Al has 4 U at 3.01 Å and 8 Al at 3.01 Å [cuboctahedron].", "Formation energy: −0.128 eV per atom, from α-U (space group Cmcm) and fcc Al (space group Fm-3m).", "Magnetism: antiferromagnetic, with no net moment. Spins are opposed in all of the U–U pairs at 4.26 Å and in none at 6.02 Å. The spins form alternating (111) layers, 2.5 Å apart. The moments within atomic spheres, whose radii are about 0.4 of each atom's shortest bond and so grow with it, are U ±2.04 μB.", "This is the lowest state found from five collinear starts. On the structure relaxed from parallel spins, rougher runs with fewer k-points give the states these energies in meV per U, by the share of U–U pairs that are opposed: this order (all at 4.25 Å), −73; 2/3 at 4.25 Å, −7.2; parallel, 0; 1/3 at 4.25 Å, +2.8. With each relaxed and with the full k-points, this state lies 70 meV per U below parallel spins. The list leaves out the state without moments, which lies at +145.", "The fillings of the 5f orbitals in these states weren't compared, so some of the difference between them may not be a coupling of the spins. A test from parallel spins can end in the filling that they have here, and so can't rule that out.", "Band gap (optB86b-vdW): none, so it is a metal. The density of states at the Fermi level, averaged over about 0.1 eV, is 1.61 per eV per atom. Spin–orbit coupling, which is left out, splits the 5f bands of uranium, and DFT can miss strong correlation in them, so the real states at the Fermi level may be quite different."]}, "run_times": {"this_calculation": ["VASP, optB86b-vdW single point, 8 runs: from 9 s (4 atoms, 500 k-points, light settings) to 56 s (8 atoms, 7×7×7 k-mesh, spin-polarised) on 16 vCPUs, summing to 4.4 min.", "The learned potential PET-OMat, finite-difference Hessian to precondition DFT's relaxation, 3 runs: from 6 s (8 atoms) to 13 s (4 atoms) on 4 vCPUs, summing to 27 s.", "VASP, optB86b-vdW relaxation, 3 runs (spin-polarised, 3 steps): from 54 s (4 atoms, 256 k-points) to 2.7 min (8 atoms, 7×7×7 k-mesh) on 16 vCPUs, summing to 5.2 min.", "VASP, optB86b-vdW single point with band energies (8 atoms, 7×7×7 k-mesh, bands at 47 k-points, spin-polarised): 80 s on 16 vCPUs (AMD EPYC).", "Together these used 2.9 vCPU-hours."]}}